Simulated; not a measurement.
{"series": "The resistance of grain boundaries in Mo (bcc): symmetric tilt about [11-2]", "what_changes": "the tilt angle, which is 0° on (1-10). A member keeps its usual name, which may be another description of the same boundary.", "about": "These values are gathered from the members' own records, and the series may have further members that aren't given here. A pair of members is compared in the methods that have both. The methods disagree on it if two put it in opposite orders, each by more than any stated margin, and it's otherwise too close to tell if one is within that margin. Signs are counted likewise. A percentage is null where the mean size is within the margin. Agreement between methods doesn't show that they're right.", "quantities": [{"quantity": "the specific resistance at 300 K, in fΩ m²", "methods_and_checks": ["Landauer transmission from plane-wave DFT, in r²SCAN, PBEsol and LAK (the meta-GGA of Lebeda, Aschebrock and Kümmel), across one flat, ordered boundary that r²SCAN relaxed from potentials' proposals. The resistance leaves out the perfect crystals' ballistic one. This method missed its lab check. As a share of what measured polycrystals show for each boundary crossed, which is itself uncertain by up to twofold, the median resistance of clean coincidence boundaries was about 90% in Al, 20% in Cu and 20% in Ni. Against less certain measurements it was about 50% in Au and 80% in Mo. Aluminium's coherent twin resisted 9 times as much as in its one measurement, in each of two programs. Earlier studies by this method missed too, as real boundaries in bulk metals resisted more than the calculated ones."], "members": [{"member": "Σ75 (7-51)[11-2] symmetric tilt boundary, at 23.1°", "note": "In the transmission's longer slab r²SCAN leaves a force of 0.11 eV/Å on a relaxed atom.", "r²SCAN": 0.681, "PBEsol": 0.657, "LAK": 0.713}, {"member": "Σ53 (6-41)[11-2] symmetric tilt boundary, at 27.5°", "note": "In the transmission's longer slab r²SCAN leaves a force of 0.11 eV/Å on a relaxed atom.", "r²SCAN": 0.795, "PBEsol": 0.763, "LAK": 0.835}, {"member": "Σ87 (11 -7 2)[11-2] symmetric tilt boundary, at 30.4°", "note": "In the transmission's longer slab r²SCAN leaves a force of 0.10 eV/Å on a relaxed atom.", "r²SCAN": 0.84, "PBEsol": 0.815, "LAK": 0.872}, {"member": "Σ55 (9-52)[11-2] symmetric tilt boundary, at 38.6°", "r²SCAN": 0.995, "PBEsol": 0.943, "LAK": 1.06}, {"member": "Σ21 (4-21)[11-2] symmetric tilt boundary, at 44.4°", "note": "In r²SCAN: the program didn't reach its target for the k-points.", "r²SCAN": 0.964, "PBEsol": 0.93, "LAK": 1.01}, {"member": "Σ31 (7-32)[11-2] symmetric tilt boundary, at 52.2°", "r²SCAN": 0.948, "PBEsol": 0.913, "LAK": 0.991}, {"member": "Σ11 (113)[1-10] symmetric tilt boundary, at 63.0°", "note": "In the transmission's longer slab r²SCAN leaves a force of 0.15 eV/Å on a relaxed atom.", "r²SCAN": 0.856, "PBEsol": 0.815, "LAK": 0.909}, {"member": "Σ73 (11 -3 4)[11-2] symmetric tilt boundary, at 70.0°", "note": "In the transmission's longer slab r²SCAN leaves a force of 0.11 eV/Å on a relaxed atom.", "r²SCAN": 1.01, "PBEsol": 0.97, "LAK": 1.07}, {"member": "Σ15 (5-12)[11-2] symmetric tilt boundary, at 78.5°", "r²SCAN": 0.911, "PBEsol": 0.874, "LAK": 0.959}, {"member": "Σ49 (9-14)[11-2] symmetric tilt boundary, at 88.8°", "r²SCAN": 0.853, "PBEsol": 0.817, "LAK": 0.901}, {"member": "Σ5 (210)[001] symmetric tilt boundary, at 101.5°", "r²SCAN": 0.947, "PBEsol": 0.909, "LAK": 0.991}, {"member": "Σ79 (11 1 6)[11-2] symmetric tilt boundary, at 111.5°", "r²SCAN": 0.848, "PBEsol": 0.825, "LAK": 0.878}, {"member": "Σ33 (714)[11-2] symmetric tilt boundary, at 117.0°", "r²SCAN": 0.804, "PBEsol": 0.778, "LAK": 0.838}, {"member": "Σ35 (513)[11-2] symmetric tilt boundary, at 122.9°", "note": "In the transmission's longer slab r²SCAN leaves a force of 0.10 eV/Å on a relaxed atom.", "r²SCAN": 0.876, "PBEsol": 0.841, "LAK": 0.916}, {"member": "Σ7 (321)[-111] symmetric tilt boundary, at 135.6°", "note": "In the transmission's longer slab r²SCAN leaves a force of 0.11 eV/Å on a relaxed atom.", "r²SCAN": 0.762, "PBEsol": 0.732, "LAK": 0.798}, {"member": "Σ83 (735)[11-2] symmetric tilt boundary, at 143.8°", "note": "In the transmission's longer slab r²SCAN leaves a force of 0.14 eV/Å on a relaxed atom.", "r²SCAN": 0.819, "PBEsol": 0.784, "LAK": 0.867}, {"member": "Σ29 (423)[11-2] symmetric tilt boundary, at 149.6°", "note": "In the transmission's longer slab r²SCAN leaves a force of 0.13 eV/Å on a relaxed atom.", "r²SCAN": 0.837, "PBEsol": 0.8, "LAK": 0.881}, {"member": "Σ25 (534)[11-2] symmetric tilt boundary, at 156.9°", "note": "In the transmission's longer slab r²SCAN leaves a force of 0.14 eV/Å on a relaxed atom.", "r²SCAN": 0.777, "PBEsol": 0.747, "LAK": 0.815}, {"member": "Σ77 (645)[11-2] symmetric tilt boundary, at 161.4°", "note": "In the transmission's longer slab r²SCAN leaves a force of 0.14 eV/Å on a relaxed atom.", "r²SCAN": 0.791, "PBEsol": 0.76, "LAK": 0.83}, {"member": "Σ55 (756)[11-2] symmetric tilt boundary, at 164.5°", "note": "In the transmission's longer slab r²SCAN leaves a force of 0.12 eV/Å on a relaxed atom.", "r²SCAN": 0.787, "PBEsol": 0.758, "LAK": 0.824}, {"member": "Σ97 (978)[11-2] symmetric tilt boundary, at 168.3°", "note": "In the transmission's longer slab r²SCAN leaves a force of 0.15 eV/Å on a relaxed atom.", "r²SCAN": 0.781, "PBEsol": 0.751, "LAK": 0.823}, {"member": "Σ3 (111)[1-10] symmetric tilt boundary, at 180°", "r²SCAN": 0.785, "PBEsol": 0.77, "LAK": 0.804}], "agreement": {"margin": 0.02, "all methods": {"on_each_member's_sign": {"agree": 22, "disagree": 0}, "on_each_pair's_order": {"agree": 185, "disagree": 0, "too_close_to_tell": 46}}, "PBEsol against r²SCAN": {"on_each_member's_sign": {"agree": 22, "disagree": 0}, "on_each_pair's_order": {"agree": 190, "disagree": 0, "too_close_to_tell": 41}, "mean_difference": -0.0325, "mean_absolute_difference_as_percent_of_the_mean_size": 3.8, "mean_absolute_difference_in_changes_between_members_as_percent_of_their_mean_size": 8.8}, "LAK against r²SCAN": {"on_each_member's_sign": {"agree": 22, "disagree": 0}, "on_each_pair's_order": {"agree": 188, "disagree": 0, "too_close_to_tell": 43}, "mean_difference": 0.0417, "mean_absolute_difference_as_percent_of_the_mean_size": 4.9, "mean_absolute_difference_in_changes_between_members_as_percent_of_their_mean_size": 11.8}}}]}